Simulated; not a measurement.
{"material": "amorphous Si₈₉H₁₁ at 2.263 g/cm³", "nominal_atomic_percent": {"H": 11.0, "Si": 89.0}, "how_its_cells_were_made": "Learned potentials (NEPs) cooled 6 melts of about 109 atoms (starting temperature 2000 to 2200 K) at 4.6 to 300 K/ps, at the stated density. Of several coolings of each, the amorphous one of lowest energy was annealed by the learned potential PET-MAD. The amorphous ones were 4 from NEP89 and 2 from the NEP fitted to PBEsol. VASP, in r²SCAN+rVV10 without spin, then relaxed each glass's atoms at 0 K. Springs hindered gas molecules from forming while it was hot. The density is an input. So fast a quench leaves far more dangling bonds than a real film has, and the composition may really crystallise or unmix.", "cell": "Number 3 of 6. One cell's values scatter about the glass's.", "atoms_in_the_cell": {"H": 12, "Si": 97}, "structure": {"method": "A learned potential's quench, last relaxed in r²SCAN+rVV10 by our DFT code.", "cubic_cell_side_angstrom": 12.616, "positions_angstrom": {"H": [[1.51, 11.5, 7.3], [11.26, 12.31, 1.79], [11.04, 9.6, 3.54], [3.3, 10.47, 4.64], [1.77, 7.36, 4.85], [9.79, 12.12, 0.14], [0.2, 9.1, 4.33], [2.08, 6.1, 6.56], [0.48, 0.44, 5.67], [11.51, 10.68, 0.47], [11.82, 8.09, 5.87], [1.58, 9.26, 6.84]], "Si": [[0.66, 3.44, 5.59], [3.89, 1.07, 11.23], [2.75, 9.12, 7.76], [6.45, 4.83, 3.28], [4.54, 7.94, 6.95], [7.78, 9.33, 5.58], [9.23, 6.27, 5.55], [11.09, 2.67, 5.82], [9.8, 3.29, 9.6], [11.76, 7.71, 12.15], [11.24, 11.13, 5.85], [3.79, 12.44, 0.64], [8.86, 9.72, 11.46], [5.53, 9.07, 5.24], [4.54, 11.35, 4.75], [7.92, 4.1, 8.52], [2.69, 12.45, 9.7], [4.01, 10.99, 8.5], [2.4, 4.72, 10.65], [6.09, 12.05, 0.9], [2.47, 3.72, 8.6], [0.8, 4.15, 3.38], [7.8, 7.56, 8.82], [5.28, 10.07, 10.24], [5.63, 8.16, 8.99], [0.07, 7.91, 9.96], [7.55, 11.54, 6.64], [6.0, 10.75, 2.86], [7.51, 0.52, 10.16], [6.79, 1.52, 3.96], [5.02, 8.63, 2.99], [8.2, 10.63, 3.66], [4.57, 4.65, 4.6], [7.42, 2.51, 6.93], [0.07, 11.47, 7.69], [2.51, 10.46, 0.42], [5.23, 5.75, 6.61], [8.26, 7.49, 11.12], [6.67, 6.82, 0.1], [3.62, 9.14, 11.53], [3.7, 3.22, 1.56], [5.98, 3.43, 1.43], [8.36, 0.05, 4.77], [11.07, 1.03, 2.44], [8.55, 0.68, 8.02], [0.57, 6.27, 0.62], [9.73, 11.1, 7.68], [10.58, 9.51, 0.46], [5.59, 1.73, 9.78], [9.33, 2.17, 1.07], [10.83, 7.43, 6.76], [10.33, 0.05, 11.47], [10.58, 1.88, 7.98], [5.28, 1.75, 7.35], [2.95, 4.95, 2.9], [9.87, 4.23, 4.63], [2.9, 2.98, 12.04], [10.63, 0.63, 4.78], [3.97, 6.49, 10.03], [7.76, 3.45, 4.7], [12.51, 0.66, 11.25], [1.93, 1.5, 8.23], [7.56, 5.94, 7.17], [10.03, 5.52, 2.66], [4.56, 4.71, 8.63], [6.71, 7.04, 2.46], [9.0, 1.91, 11.33], [12.32, 6.12, 2.76], [2.7, 1.23, 2.23], [6.99, 11.19, 11.44], [0.62, 2.54, 12.4], [12.38, 10.17, 9.61], [6.24, 3.93, 10.1], [11.16, 5.03, 10.04], [12.08, 6.28, 8.34], [8.81, 7.36, 3.45], [0.49, 2.17, 2.07], [0.99, 7.98, 3.74], [4.78, 2.34, 5.08], [7.12, 1.44, 1.66], [9.14, 8.88, 7.45], [1.19, 5.08, 7.21], [9.25, 4.52, 0.67], [9.86, 9.31, 2.68], [2.81, 6.65, 1.23], [1.65, 1.33, 5.91], [12.42, 0.88, 8.89], [3.3, 0.75, 4.41], [6.97, 4.57, 12.32], [10.19, 10.9, 9.96], [2.69, 8.75, 2.24], [5.3, 12.07, 6.9], [10.07, 6.14, 11.71], [0.26, 4.67, 11.57], [2.35, 8.14, 9.82], [1.16, 11.33, 11.17], [4.44, 7.07, 12.23]]}}, "density": {"method": "It's an input.", "g_per_cm3": 2.26}, "pressure": {"method": "The static pressure at that density, in r²SCAN+rVV10 by our DFT code.", "known_error": "It was within 1.5 GPa of VASP's in 19 films. It depends on the quench, and isn't a prediction of a deposited film's stress.", "gpa": 2.5}, "thermal_conductivity": {"method": "Calculated by the harmonic theory of Allen and Feldman, in r²SCAN+rVV10 without spin, by our plane-wave PAW DFT code. That relaxed the cell's atoms again at its volume, to 0.003 eV/Å, and found its force constants by perturbation theory, at 500 eV and the k-point (¼, ¼, ¼). They were interpolated to 4×4×4 wavevectors. The long-ranged forces of the Born charges are left out in this cell, where the filled and empty levels at that k-point, which may be a defect's, lie within 0.5 eV, and the levels there are smeared by 0.05 eV. A mode's diffusivity sums its couplings to the others by the heat flux, and we gave that sum's delta function a Gaussian's standard deviation of 1.1 meV, which is four spacings of the lower half of the modes. The modes have Bose–Einstein statistics, and the structure is frozen at every temperature. Anharmonicity, the long free paths of sound waves, any electrons' heat and a film's interfaces are left out.", "known_error": "It failed its check, and can read far too low. For 17 films of silicon nitride, silicon and carbon at room temperature, it gave a median 0.7 of the measured value, and 0.4 to 1.0 for eight in ten. It told them apart no better than one constant does. Hydrogenated silicon came out at a third of the measured value, and a bulk diamond-like carbon at under a tenth. Three carbon films read 0.8 to 1.5 at room temperature, and 0.4 to 0.9 at 100 K.", "cautions": ["Some of these results are doubtful; see the notes after them."], "at_300_k_w_per_m_k": 0.69, "along_x_y_and_z_at_300_k_w_per_m_k": [0.644, 0.657, 0.769], "by_temperature_w_per_m_k": {"100 K": 0.422, "150 K": 0.548, "200 K": 0.62, "250 K": 0.663, "300 K": 0.69, "400 K": 0.72, "500 K": 0.735, "600 K": 0.744}, "notes_on_the_results": {"cautions": ["In this cell, halving or doubling the Gaussian changes the value at 100 K by 15%."]}}, "run_times": ["r²SCAN+rVV10 relaxation, perturbation theory and Allen–Feldman sums in our DFT code (109 atoms): 1,644 s on 16 vCPUs (AMD EPYC)."]}